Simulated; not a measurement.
{"formula": "Pd5Pt2Au", "space_group": "C2/m", "property": "plasma frequency and Fermi velocity", "method": {"name": "r²SCAN", "program": "The DFT code and BoltzTraP2 26.3.1", "known_error": "In our tests on 28 metals, its plasma frequencies missed the measured ones by 13% in the median and were mostly too high, most of all in the magnets Fe and FeSn, at 1.7 and 2.6 times the measured."}, "notes": ["These are the figures of the magnetic order that is given, and can change much with that order."], "caution": "Some of these results are doubtful; see the notes after them.", "values": {"plasma_frequency_eV": null, "rms_fermi_velocity_1e5_m_per_s": null, "resistivity_times_mean_free_path_1e-16_ohm_m2": null, "spin_polarisation_of_current_percent": null}, "structure": {"cell": {"a": 7.31, "b": 4.697, "c": 7.319, "beta": 100.08}, "sites": [["Pd", "2a", 0, 0, 0], ["Pd", "4i", 0.1245, 0, 0.3726], ["Pd", "4i", 0.3747, 0, 0.1231], ["Pt", "4i", 0.2488, 0, 0.7531], ["Au", "2d", 0, 0.5, 0.5]], "relaxed_in": "r²SCAN", "starting_structure": "a calculated one from the Alexandria database"}, "ground_state": {"method": "r²SCAN", "program": "dft", "energy_above_hull_meV_per_atom": 81, "magnetic_order": "ferromagnetic", "kind_of_order_is_decided_in_this_method": false}, "notes_on_the_results": {"notes": ["The sums over the Fermi surface are at 300 K, without spin–orbit coupling. The plasma frequency is Drude's, unscreened. All electrons are taken to have one mean free path λ, which isn't calculated. Correlations that make electrons heavier are left out. The figures below failed a check, so they are only a guide, and aren't given as values.", "The plasma frequency is 5.67 eV at 2° from [10−1], 4.32 at 2° from [101] and 4.26 along b, with a root mean square of 4.79. The root-mean-square velocity is 3.10 × 10⁵ m/s.", "The resistivity times λ is 6.41 × 10⁻¹⁶ Ω m² at 5° from [10−1], 8.44 at 5° from [101] and 8.69 along b, with a harmonic mean of 7.70.", "The mean plasma frequency is 3.21 eV for the majority spin and 3.56 eV for the minority spin, which add in squares. In these sums the two spins have 0.62 and 0.79 states per eV and atom, with root-mean-square velocities of 3.14 and 3.07 × 10⁵ m/s. With one relaxation time, the current's spin polarisation is 10%, in favour of the minority spin.", "These figures aren't quite converged: between the two densest k-meshes that were used, the lowest, the middle and the highest plasma frequency differ by 0.19, 0.17 and 0.25 eV, and their root mean square by 4%.", "These figures fail our check of the slopes at some points, where the interpolated ones are about 7% too shallow.", "The remaining notes are on the crystal's structure and ground state.", "The magnetic order is undecided, since the lowest states are too close to rank with confidence. DFT often gives a metal weak moments that the real one lacks, so this one's may not be real.", "Spin–orbit coupling takes the ground state's largest spin moment from 0.28 to 0.07 μB."]}, "run_times": {"this_property": ["r²SCAN single point with band energies, 36 runs (8 atoms, 768 k-points, spin-polarised): from 26 s (bands at 320 k-points) to 78 s (bands at 497 k-points) on 16 vCPUs, summing to 26 min.", "BoltzTraP2, band interpolation and Boltzmann transport, 3 runs (8 atoms): from 12 s (19 bands, 168 irreducible k-points) to 28 s (20 bands, 1,276 irreducible k-points) on 4 vCPUs (AMD EPYC), summing to 62 s.", "BoltzTraP2, band interpolation and Boltzmann transport, 2 runs (8 atoms, 20 bands): 2.1 min (3,496 irreducible k-points) and 9.1 min (9,944 irreducible k-points) on 32 vCPUs (AMD EPYC).", "Together these used 13 vCPU-hours."]}}